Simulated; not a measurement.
{"formula": "La3Zn2Si2", "space_group": "C2/m", "property": "Bader charges", "method": {"name": "r²SCAN, with Bader's analysis of the density", "program": "our DFT code", "known_error": "In our tests on over 100 crystals, our DFT code's and VASP's mean charges of an element differed by 0.01 e in the median, and by about 0.3 e at most, in perchlorates, where our DFT code's match a calculation with all the electrons."}, "notes": ["Sites are numbered by element in the order of the structure's list, and are given only where an element's atoms differ by 0.05 e or more.", "A Bader charge is not an oxidation state: in a salt it's usually smaller, and in an alloy it also counts how the atoms share the space.", "Our own script averages the atoms' charges, and gives any maximum of the density on a bond between two like atoms of a non-metal or metalloid to those atoms.", "Electrons between the atoms, as in an electride, count as an atom's unless the density has a maximum there."], "caution": "The crystal's structure or ground state is in some doubt; see the notes after the results.", "structure": {"cell": {"a": 11.162, "b": 4.533, "c": 7.072, "beta": 108.39}, "sites": [["La", "2a", 0, 0, 0], ["La", "4i", 0.1773, 0, 0.6013], ["Zn", "4i", 0.2945, 0, 0.0803], ["Si", "4i", 0.4899, 0, 0.6676]], "relaxed_in": "r²SCAN", "starting_structure": "a calculated one from the Alexandria database"}, "values": {"mean_charges_e": {"La": 1.26, "Zn": -0.65, "Si": -1.24}, "charges_of_unlike_sites_e": {"La1": 1.43, "La2": 1.18}, "mean_basin_volumes_Å3": {"La": 24.4, "Zn": 21.6, "Si": 26.7}}, "ground_state": {"method": "r²SCAN", "program": "our DFT code", "energy_above_hull_meV_per_atom": 45, "magnetic_order": "none"}, "notes_on_the_results": {"notes": ["The remaining notes are on the crystal's structure and ground state.", "The crystal lies 45 meV per atom above another structure of this formula, one built by analogy with a form of La₃Zn₂Ge₂, in space group Immm."]}, "run_times": {"this_property": ["Our DFT code, r²SCAN single point with Bader charges (7 atoms, 576 k-points): 9 s on 16 vCPUs (AMD EPYC)."]}}